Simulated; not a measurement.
{"fragment": "CH3OH", "formula": "CH4O", "face": "Mo(321)", "about": "Part of a network of reactions for the thermal atomic layer deposition of Mo on itself. The slab was cut from the crystal at rev-vdW-DF2's lattice (a = 3.149 Å), and is 8.2 Å thick, with its lowest 45% of atoms held. It has narrow (110) terraces, between close-packed steps. In rev-vdW-DF2's tests of this slab with Cl, CO and an adatom, a finer k-mesh than the energies' moved an energy of adsorption by up to 0.02 eV (0.9%), a wider cell (where the site was the same) by 0.010 eV (0.5%), and more held layers by 0.007 eV (0.4%), where the percentages are of those energies' mean size.", "method": "Plane-wave PAW DFT. rev-vdW-DF2 made the structures and vibrations, from starts that learned potentials proposed, and r²SCAN+rVV10, optB88-vdW and RPBE are single points on those structures. optB88-vdW is close kin to rev-vdW-DF2, so their agreement shows little, and RPBE has no dispersion, so it binds large fragments too weakly. A star marks what is adsorbed. Each fragment is alone in its cell on a clean face, where a film that grows is crowded and rough. Energies are electronic, with no zero-point energy unless they say so. The slab is Mo66, with its lowest 30 atoms held, in a cell of 1.11 nm² by 25 Å, with a dipole correction. Its k-mesh is 2×2 shifted for structures and 3×3 for energies, which are extrapolated from a Gaussian smearing of 0.2 eV. Each energy had a search for lower electronic states. rev-vdW-DF2's also tested for a magnet, and the other methods have spin only where it found one. Free molecules and solids were relaxed in rev-vdW-DF2 too, in cells and meshes of their own, and each method has one cutoff for them and the slab. Atoms count as bonded within 1.22 times the sum of their covalent radii plus 0.1 Å, and hollows of different stacking aren't told apart. Wavenumbers are with the slab held still, so by the reduced mass the stretch of a bond to one of its atoms is too low, by up to about half where that atom is much the lighter.", "search": "The learned potential PET-MAD relaxed 40 starts, which were made by docking it at random sites. It then tried 16 changes to the lowest. Another learned potential relaxed 96 more starts. DFT relaxed 5 of the proposed structures.", "known_errors": ["Against 9 binding energies of H, O and small molecules on Ru, Rh and Ir, derived from measurements, the mean absolute error was 0.33 eV (29% of the mean size) in rev-vdW-DF2, 0.49 (43%) in r²SCAN+rVV10, 0.33 (29%) in optB88-vdW and 0.29 (25%) in RPBE. In rev-vdW-DF2, all of them were too strong. RPBE's error is mostly that of NH₃ and two alkanes, which it binds too weakly or not at all. In rev-vdW-DF2, 7 differences between them of over 0.2 eV (0.61 on average) were 25% off, and 100% had the right sign. So rev-vdW-DF2 missed our pass mark (0.2 eV and 25%, with differences under 50% off and 85% right in sign). Trends between faces are barely tested. No measured case had a halogen, a precursor or a large ligand, or was on Mo or a compound.", "A random 75 early fragments were searched again, about three times as hard and from another seed. In rev-vdW-DF2 that found a state over 0.1 eV lower (3% of a mean formation energy) in 6 of them, by at most 0.8 eV. The larger ones among them had had about 50 to 65 starts on PET-MAD, where later ones have 112."], "adsorption_energy_eV": {"reaction": "CH3OH(g) → CH3OH*", "rev-vdW-DF2": -1.04, "r²SCAN+rVV10": -1.2, "optB88-vdW": -1.05, "RPBE": -0.45, "range": "0.75 eV, 80% of their mean size (0.16 eV without RPBE)", "signs": "agree"}, "formation_energy_eV": {"reaction": "CH4(g) + H2O(g) → CH3OH* + H2(g)", "rev-vdW-DF2": 0.14, "r²SCAN+rVV10": 0.08, "optB88-vdW": 0.1, "RPBE": 0.84, "range": "0.76 eV, 262% of their mean size (0.06 eV without RPBE)", "signs": "agree"}, "desorption": {"about": "Whole, by detailed balance with an ideal gas, assuming that every collision sticks with no barrier, on 15 sites a nm². It may react sooner. The adsorbate's atoms vibrate harmonically on a rigid slab, with imaginary modes and those under 50 cm⁻¹ raised to that, which understates the entropy of what is loosely bound.", "°C": [200, 300, 400], "rev-vdW-DF2_zero_point_change_on_adsorbing_eV": 0.04, "free_energy_of_adsorption_at_10_Pa_eV": {"rev-vdW-DF2": [0.16, 0.39, 0.63], "r²SCAN+rVV10": [0.0, 0.23, 0.47], "optB88-vdW": [0.14, 0.38, 0.62], "RPBE": [0.74, 0.98, 1.21]}, "log10_rate_constant_per_s": {"rev-vdW-DF2": [5.8, 7.6, 8.8], "r²SCAN+rVV10": [4.1, 6.2, 7.6], "optB88-vdW": [5.7, 7.5, 8.7], "RPBE": [12.0, 12.7, 13.2], "range": [7.9, 6.5, 5.6], "range_without_RPBE": [1.7, 1.4, 1.2]}}, "in_rev-vdW-DF2": {"bonded": "O to 2 Mo", "bonds_to_the_slab_Å": {"O5–Mo(s)": [2.32, 2.43]}, "own_bonds_Å": {"C1–H2": 1.09, "C1–H3": 1.1, "C1–H4": 1.1, "C1–O5": 1.46, "O5–H6": 1.0}, "bader_charge_e": -0.05, "bader_charges_e": {"C1": 0.41, "H2": 0.05, "H3": 0.04, "H4": 0.04, "O5": -1.15, "H6": 0.56}, "work_function_eV": {"clean": 4.45, "with_it": 3.68}, "d_band_centre_of_the_bonded_atoms_when_clean_eV": -0.15, "largest_move_of_a_slab_atom_Å": 0.06, "wavenumbers_cm-1": "58 68 135 166 205 258 584 908 1044 1126 1255 1406 1437 1443 2961 3048 3067 3150", "poses_and_their_eV_above_it_on_the_structures_mesh": [["O to 2 Mo", 0.0], ["O to 1 Mo", 0.02], ["O to 2 Mo", 0.06], ["O to 1 Mo", 0.08]], "structure_Å": "C1 0.00 0.00 3.12; H2 -0.75 -0.77 3.32; H3 0.98 -0.32 3.48; H4 -0.29 0.96 3.57; O5 0.05 0.15 1.66; H6 0.71 0.84 1.37; Mo(s) -1.73 0.45 0.03; Mo(s) 0.35 -1.46 0.02"}, "run_times": ["a search for a fragment's poses with the learned potential PET-MAD (72 atoms): 202 s on 16 vCPUs (Intel Xeon).", "relaxations with a learned potential, and not DFT (72 atoms): 17 s on one shared H100.", "rev-vdW-DF2 relaxation of a slab, 6 runs (66 to 72 atoms): 29 to 868 s each on 16 vCPUs (AMD EPYC, Intel Xeon).", "rev-vdW-DF2 single point on a slab, with a search for lower electronic states, 4 runs (66 to 72 atoms): 16 to 300 s each on 16 vCPUs (AMD EPYC).", "r²SCAN+rVV10 single point on a slab, with a search for lower electronic states, 2 runs (66 to 72 atoms): 117 to 244 s each on 16 vCPUs (AMD EPYC, Intel Xeon).", "optB88-vdW single point on a slab, with a search for lower electronic states, 2 runs (66 to 72 atoms): 36 to 48 s each on 16 vCPUs (AMD EPYC).", "RPBE single point on a slab, with a search for lower electronic states, 2 runs (66 to 72 atoms): 34 to 40 s each on 16 vCPUs (AMD EPYC).", "rev-vdW-DF2 force constants of an adsorbate by finite differences in the DFT code (72 atoms): 478 s on 16 vCPUs (AMD EPYC)."]}